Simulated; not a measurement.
{"formula": "TiPtSi", "space_group": "F-43m", "property": "Seebeck coefficient against doping and temperature", "of": {"carriers": "holes"}, "method": {"name": "Boltzmann equation at a constant relaxation time, on r²SCAN's bands with spin–orbit coupling", "program": "The DFT code and BoltzTraP2 26.3.1", "known_error": "In our tests on 18 doped crystals with gaps under 1 eV in r²SCAN, it missed 76 measured coefficients by 24 μV/K in the median, and nine in ten by under 100."}, "notes": ["BoltzTraP2 interpolated the bands from 106 k-points that symmetry leaves distinct, and misses further points near the edges by about 1 meV.", "In an intermetallic compound of a transition metal, HSE06 can make the gap far too wide.", "Each mass is that of one parabolic band with as many holes and the same conductivity or Seebeck coefficient. Those are of the holes alone, and count the undoped crystal's own among them.", "While one sign of carrier conducts, the coefficient depends on how the relaxation time changes with energy, and not on its length. The second set of values has scattering in proportion to the density of states, which in doped crystals missed measurements by more, nearly always falling short, and sometimes had the wrong sign.", "Doping only moves the Fermi level in the static crystal's bands, which is crude at 10²¹ per cm³. Phonon drag and polarons are left out, and whether the crystal can be so doped or so heated isn't calculated.", "The remaining notes are on the crystal's structure and ground state.", "In an intermetallic compound, boride, carbide or silicide of a transition metal, the gap in r²SCAN can be too wide as well as too narrow.", "With spin–orbit coupling a gap in r²SCAN is usually too narrow, so it needn't be nearer the real one than the gap without."], "caution": "Some of these results are doubtful; see the notes after them.", "structure": {"cell": {"a": 5.868}, "sites": [["Ti", "4a", 0, 0, 0], ["Pt", "4c", 0.25, 0.25, 0.25], ["Si", "4b", 0.5, 0.5, 0.5]], "relaxed_in": "r²SCAN", "starting_structure": "a calculated one from the Alexandria database"}, "values": {"net_doping_per_cm3": [1e+18, 1e+19, 1e+20, 1e+21], "seebeck_coefficient_microvolt_per_K": {"300 K": [610, 412, 222, 78], "600 K": [706, 510, 314, 141], "900 K": [114, 546, 374, 191]}, "seebeck_coefficient_with_scattering_by_density_of_states_microvolt_per_K": {"300 K": [554, 358, 171, 44], "600 K": [642, 449, 254, 88], "900 K": [-214, 446, 306, 125]}, "conductivity_over_relaxation_time_1e18_per_ohm_m_s": {"300 K": [0.02, 0.2, 2.0, 18], "600 K": [0.018, 0.18, 1.8, 17], "900 K": [0.044, 0.17, 1.7, 16]}, "undoped_seebeck_coefficient_microvolt_per_K": {"600 K": -355, "900 K": -223}, "undoped_seebeck_coefficient_with_scattering_by_density_of_states_microvolt_per_K": {"600 K": -634, "900 K": -424}, "undoped_conductivity_over_relaxation_time_1e18_per_ohm_m_s": {"600 K": 0.0012, "900 K": 0.046}, "undoped_carriers_of_each_sign_per_cm3": {"600 K": 2e+16, "900 K": 8.8e+17}, "fermi_level_below_the_valence_band_top_eV": {"300 K": [-0.12, -0.06, 0.01, 0.13], "600 K": [-0.3, -0.18, -0.05, 0.11], "900 K": [-0.46, -0.32, -0.14, 0.08]}, "conductivity_mass_in_electron_masses": {"300 K": [1.4, 1.4, 1.4, 1.6], "600 K": [1.5, 1.5, 1.6, 1.7], "900 K": [1.7, 1.7, 1.7, 1.8]}, "seebeck_mass_in_electron_masses": {"300 K": [2.5, 2.5, 2.5, 2.7], "600 K": [2.6, 2.6, 2.6, 2.8], "900 K": [2.8, 2.8, 2.8, 3.0]}, "highest_power_factor_over_relaxation_time_1e10_W_per_m_K2_s": {"300 K": 12, "600 K": 33, "900 K": 58}, "doping_at_that_power_factor_per_cm3": {"300 K": 4e+20, "600 K": 1e+21, "900 K": 1e+21}, "seebeck_coefficient_at_that_power_factor_microvolt_per_K": {"300 K": 127, "600 K": 141, "900 K": 191}, "gap_of_these_bands_eV": 0.94}, "ground_state": {"method": "r²SCAN", "program": "dft", "energy_above_hull_meV_per_atom": 12, "magnetic_order": "none"}, "notes_on_the_results": {"notes": ["The undoped crystal's own electrons and holes change the coefficient by 10 μV/K or more up to 10¹⁹ per cm³ at 900 K, and the second set's often at heavier doping and lower temperature too. Those values hang on the gap, and on giving electrons and holes the same relaxation time. HSE06 gives these bands a gap of 1.55 eV.", "The bands have a gap of 0.94 eV, against a gap of 1.09 eV without spin–orbit coupling.", "Within 0.3 eV of their top, the valence bands have maxima at Γ (one valley, shared by 2 bands).", "The undoped values hang on the gap, and the coefficient above all on the assumption that electrons and holes have the same relaxation time. At 600 K they hold only for a perfect crystal, since a real one's defects can outnumber so few carriers. At 300 K the gap is too wide for the sums to give them.", "The highest power factor is sought among the dopings of 10¹⁷ to 10²¹ per cm³ that give the coefficient the carriers' own sign, and leave the Fermi level within 0.5 eV of the gap. At 600 and 900 K it is still rising at one of those limits.", "The remaining notes are on the crystal's structure and ground state.", "The crystal lies 12 meV per atom above another structure of this formula, one from the Materials Project in space group Pnma."]}, "run_times": {"this_property": ["r²SCAN+SOC single point with band energies, 3 runs (3 atoms, 6×6×6 k-mesh): from 7 s (bands at 31 k-points) to 22 s (bands at 80 k-points) on 4 vCPUs (Intel Xeon), summing to 43 s.", "BoltzTraP2, band interpolation and Boltzmann transport (3 atoms, 12 bands, 106 irreducible k-points): 14 s on 4 vCPUs (Intel Xeon).", "BoltzTraP2, band interpolation and search for valleys (3 atoms, 12 bands, 106 irreducible k-points): 5 s on 4 vCPUs (Intel Xeon).", "Together these used 4.1 vCPU-minutes."]}}